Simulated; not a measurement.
{"formula": "KCu2NbSe4", "space_group": "Ama2", "property": "point defect", "of": {"defect": "Nb vacancy"}, "method": {"name": "HSE06 supercell at one k-point, with the atoms held where r²SCAN+rVV10 left them after a search in PBEsol, and corrected for its size", "program": "VASP 6.6.1, with our DFT code for the band gap and the permittivities, and pydefect 0.10.1 for the correction"}, "notes": ["Charges from +3 to −5 were calculated, in a supercell of 48 atoms whose images lie 9.5 Å apart. There, at one mean-value k-point, away from Γ, VASP relaxed 59 defect structures with PBEsol, and then, with r²SCAN+rVV10, the best at each charge that the defect held. A relaxation stops, often at its first step in the second functional, once it is predicted to gain under 4 meV more in the first or 8 meV in the second, and that gain is counted. One that runs out of steps may have up to 50 meV left. The size correction (after Kumagai and Oba) uses a static permittivity of 8.4 to 14.1 by axis.", "VASP then ran HSE06 on six of the defect's structures and on the perfect cell, with the atoms held. Those are the states that were stable in r²SCAN or might become so, and the hybrid hasn't tested any other charge. The valence-band top is the perfect cell's highest level, moved by r²SCAN's step from its k-point to the true top, and the gap of 2.2 eV is HSE06's by our DFT code.", "At a charge of −3 or above, the vacancy's holes can bond the anions around it in many ways. So further starting structures brought those anions together, or moved one towards the empty site. The most promising new structures, if any, were also relaxed in r²SCAN+rVV10, and count where it finds them clearly lower. A still lower one isn't ruled out.", "Each charge's spin was chosen at a k-point that splits degenerate levels, and in PBEsol unless another came close there, so a higher one may be the true one. Only the nearest neighbours are listed, so longer bonds may be left out.", "The remaining notes are on the crystal's structure and ground state.", "r²SCAN+rVV10 puts Cu's and Ag's filled d levels too high, so such a compound's gap is typically 0.6 to 1.1 eV too narrow, and can close."], "caution": "Some of these results are doubtful; see the notes after them.", "structure": {"cell": {"a": 7.62, "b": 18.814, "c": 5.639}, "sites": [["K", "4b", 0.25, 0.1822, 0], ["Cu", "4a", 0, 0, 0.2634], ["Cu", "4b", 0.25, 0.3929, 0.2453], ["Nb", "4b", 0.25, 0.3895, 0.7454], ["Se", "4b", 0.25, 0.2868, 0.4904], ["Se", "4b", 0.25, 0.4972, 0.4972], ["Se", "8c", 0.0089, 0.1076, 0.4964]], "relaxed_in": "r²SCAN+rVV10", "starting_structure": "a measured one from the Crystallography Open Database"}, "values": {"host_band_gap_eV": 2.21, "stable_charges": null, "transition_levels": [{"charges": "+1/0", "above_valence_band_eV": null, "below_conduction_band_eV": null}, {"charges": "0/-1", "above_valence_band_eV": null, "below_conduction_band_eV": null}, {"charges": "-1/-3", "above_valence_band_eV": null, "below_conduction_band_eV": null}]}, "ground_state": {"method": "r²SCAN+rVV10", "program": "our DFT code", "energy_above_hull_meV_per_atom": 0, "magnetic_order": "none"}, "notes_on_the_results": {"notes": ["As the Fermi level rises through the gap, the defect's charge seems to go from +1 to 0, then −1, then −3. (+1/0) isn't settled, and came out 0.40 eV above the valence-band top and 1.82 eV below the conduction-band bottom. (0/−1) isn't settled, and came out 1.07 eV above the valence-band top and 1.14 eV below the conduction-band bottom. (−1/−3) isn't settled: at a charge of −2, the search for a trapped hole found only one that has at most a quarter of its orbital on any one atom, and whose depth this method can't give. Such a carrier can still be a small polaron that one atom shares with its neighbours. By r²SCAN or r²SCAN+rVV10, with the self-interaction taken out, most that we examined had over two thirds of their orbital on seven atoms. Whatever that state's energy, the charges −1 and −3 cross 2.00 eV above the valence-band top and 0.21 eV below the conduction-band bottom. The charge of −1 may not be stable at all, since the state at a charge of −2 may lie lower.", "Counting from the valence-band top, the study from r²SCAN+rVV10's energies, in the same gap, has (+1/0) at 0.55 eV; (0/−1) at 1.08 eV; (−1/−3) unsettled at 1.78 eV. Not all of that study's levels are settled.", "At a charge of −3, its 4 nearest Se (at first 2.41 to 2.46 Å away) move by up to 0.4 Å outwards and 0.6 Å inwards, and its 4 nearest Cu (at first 2.82 Å away) move about 0.15 Å inwards, and two Se have formed a bond of 2.49 Å. At a charge of −1, one Se atom nearby moves 1.3 Å towards the site, and then has 2 Se at 2.42 Å and 1 Cu at 2.56 Å. At a charge of 0, with one unpaired electron and 71% of the atoms' spin on one Se and two Cu, one Se atom nearby moves 1.3 Å towards the site, and then has 2 Se at 2.41 Å and 1 Cu at 2.54 Å. At a charge of +1, with two unpaired electrons and 59% of the atoms' spin on one Se and two Cu, one Se atom nearby moves 1.3 Å towards the site, and then has 2 Se at 2.37 Å and 1 Cu at 2.61 Å, while one other Se atom moves 0.7 Å towards the site.", "The study in r²SCAN has these doubts, which the hybrid hasn't tested. With the Fermi level at the conduction-band bottom, Cu on Nb's site and a distant vacancy of Cu together cost 1.5 eV less, so there this vacancy may turn into such a pair."], "on_the_method": {"known_error": "This sort of defect wasn't checked systematically, but donors' levels deeper than 0.1 eV were 0.3 eV from measured ones on average, and anion vacancies' 0.5 eV."}}, "run_times": {"this_property": ["Our DFT code, r²SCAN single point, 2 runs (16 atoms): 21 s (24 k-points) and 43 s (120 k-points) on 4 vCPUs (AMD EPYC).", "Our DFT code, r²SCAN single point with band energies (16 atoms, 24 k-points, bands at 50 k-points): 20 s on 16 vCPUs (AMD EPYC).", "Our DFT code, r²SCAN single point with band energies (16 atoms, 24 k-points, bands at 18 k-points): 38 s on 4 vCPUs (AMD EPYC).", "Our DFT code, HSE06 single point with band energies (16 atoms, 36 k-points, bands at 3 k-points): 4.2 min on 16 vCPUs (AMD EPYC).", "Our DFT code, r²SCAN single point with band energies (16 atoms, 48 k-points, bands at 4 k-points): 33 s on 4 vCPUs (Intel Xeon).", "Our DFT code, r²SCAN DFPT Γ-point phonons, permittivity and Born charges with their ground state (16 atoms, 48 k-points, further k-points of its own for the field's response): 1.9 min on 16 vCPUs (AMD EPYC).", "Our DFT code, r²SCAN DFPT Γ-point phonons with their ground state (16 atoms, 162 k-points): 2.4 min on 16 vCPUs (AMD EPYC).", "pydefect, finite-size charge corrections, 77 runs: 2 to 4 s each on 4 vCPUs (AMD EPYC), summing to 3.8 min.", "Its runs, timed or not, include those on the perfect crystal, and the semilocal search for the defect's structures."]}}